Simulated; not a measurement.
{"formula": "NaAgPbCl4", "space_group": "Imma", "property": "effective masses", "method": {"name": "r²SCAN+rVV10 without spin–orbit coupling or phonons, as the bare bands' conductivity masses, averaged over each edge's carriers at 300 K", "program": "The DFT code and BoltzTraP2 26.3.1"}, "notes": ["A carrier's mass is the harmonic mean over directions.", "The distance to the next band is the least at one k-point, among the states within 0.1 eV of the edge.", "Spin–orbit coupling on its heavy atoms can change the masses markedly.", "Coordinates of k are in the reciprocal axes of the conventional cell.", "The remaining notes are on the crystal's structure and ground state.", "r²SCAN+rVV10 puts Cu's and Ag's filled d levels too high, so such a compound's gap is typically 1 to 2 eV too narrow, and can close.", "With spin–orbit coupling a gap in r²SCAN+rVV10 is usually too narrow, so it needn't be nearer the real one than the gap without."], "caution": "Some of these results are doubtful; see the notes after them.", "structure": {"cell": {"a": 7.91, "b": 8.494, "c": 11.267}, "sites": [["Na", "4c", 0.25, 0.25, 0.25], ["Ag", "4e", 0, 0.25, 0.6575], ["Pb", "4a", 0, 0, 0], ["Cl", "8h", 0, 0.023, 0.2535], ["Cl", "8i", 0.2491, 0.25, 0.0009]], "relaxed_in": "r²SCAN+rVV10", "starting_structure": "a calculated one from the Alexandria database"}, "values": {"electron_mass_mₑ": 0.68, "electron_masses_by_direction_mₑ": {"along b": 0.38, "along a": 1.1, "along c": 1.2}, "electron_density_of_states_mass_mₑ": 1.4, "effective_density_of_conduction_states_at_300_K_per_cm3": 4.3e+19, "conduction_bottom_at": "zone-boundary point k = (0.5, 0, 0.5)", "distance_to_the_next_conduction_band_eV": 0.45, "hole_mass_mₑ": 3.3, "hole_masses_by_direction_mₑ": {"along c": 2.0, "along b": 3.9, "along a": 5.8}, "hole_density_of_states_mass_mₑ": 4.8, "effective_density_of_valence_states_at_300_K_per_cm3": 2.6e+20, "valence_top_at": "near k = (0, 0.2, 1)", "distance_to_the_next_valence_band_eV": 0.14}, "ground_state": {"method": "r²SCAN+rVV10", "program": "dft", "energy_above_hull_meV_per_atom": 62, "magnetic_order": "none"}, "notes_on_the_results": {"on_the_method": {"known_error": "We have no test on bands as narrow as its holes', whose masses depend strongly on the functional, and whose real carriers often hop as small polarons."}}, "run_times": {"this_property": ["r²SCAN+rVV10 single point with band energies, 6 runs (14 atoms, 3×3×3 k-mesh): from 10 s (bands at 30 k-points) to 30 s (bands at 320 k-points) on 16 vCPUs (Intel Xeon), summing to 1.9 min.", "r²SCAN+rVV10 single point with band energies (14 atoms, 3×3×3 k-mesh, bands at 1 k-point): 6 s on 4 vCPUs (AMD EPYC).", "BoltzTraP2, band interpolation and Boltzmann transport (14 atoms, 6 bands, 663 irreducible k-points): 13 s on 4 vCPUs (AMD EPYC).", "Together these used 31 vCPU-minutes."]}}